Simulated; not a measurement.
{"formula": "Cs2RbGe2Br7", "space_group": "C2/m", "property": "point defect", "of": {"defect": "interstitial H"}, "method": {"name": "HSE06 supercell at one k-point, with the atoms held where r²SCAN+rVV10 left them after a search in PBEsol, and corrected for its size", "program": "VASP 6.6.1, with our DFT code for the band gap and the permittivities, our DFT code for the step to the valence-band top, and pydefect 0.10.1 for the correction", "known_error": "Hydrogen's levels were 0.09 eV from measured ones on average in eight semiconductors; it binds localised holes less deeply than our study in r²SCAN, by up to 2 eV in the widest gaps. Any check of this hybrid's levels against measurement, here or in the notes, used r²SCAN's step from the supercell's highest filled level to the valence-band top. None was repeated with the hybrid's own step, which is used here. That step is calculated in our DFT code, and is taken to be the same in VASP."}, "notes": ["Charges from +1 to −1 were calculated, in a supercell of 48 atoms whose images lie 11.0 Å apart. There, at one mean-value k-point, away from Γ, VASP relaxed twelve defect structures with PBEsol, and then, with r²SCAN+rVV10, the best at each charge that the defect held. A relaxation stops, often at its first step in the second functional, once it is predicted to gain under 4 meV more in the first or 8 meV in the second, and that gain is counted. One that runs out of steps may have up to 50 meV left. The size correction (after Kumagai and Oba) uses a static permittivity of 19 to 29 by axis.", "Only its likeliest places were calculated, so a lower one may have been missed. Only the nearest neighbours are listed, so longer bonds may be left out.", "The remaining notes are on the crystal's structure and ground state.", "The gap of a halide in r²SCAN+rVV10 is typically 25 to 35% too narrow, by our tests."], "caution": "Some of these results are doubtful; see the notes after them.", "structure": {"cell": {"a": 7.816, "b": 7.761, "c": 14.751, "beta": 104.49}, "sites": [["Cs", "4i", 0.179, 0, 0.3608], ["Rb", "2a", 0, 0, 0], ["Ge", "4i", 0.388, 0, 0.8049], ["Br", "2b", 0, 0.5, 0], ["Br", "4i", 0.3012, 0, 0.611], ["Br", "8j", 0.1673, 0.2425, 0.8144]], "relaxed_in": "r²SCAN+rVV10", "starting_structure": "a calculated one from the Alexandria database"}, "values": {"host_band_gap_eV": 1.77, "stable_charges": [1, -1], "further_charges_may_be_stable": true, "transition_levels": [{"charges": "+1/-1", "above_valence_band_eV": 0.55, "below_conduction_band_eV": 1.22}]}, "ground_state": {"method": "r²SCAN+rVV10", "program": "our DFT code", "energy_above_hull_meV_per_atom": 22, "magnetic_order": "none"}, "notes_on_the_results": {"notes": ["VASP then ran HSE06 on three of the defect's structures and on the perfect cell, with the atoms held. Those are the states that were stable in r²SCAN or might become so, and the hybrid hasn't tested any other charge. The valence-band top is the perfect cell's highest level, moved by HSE06's own step from its k-point to the true top, and the gap of 1.8 eV is HSE06's by our DFT code. The step from the perfect cell's highest filled level to the valence-band top is 0.71 eV, by two HSE06 runs in our DFT code on r²SCAN+rVV10's structures: the perfect supercell at its one k-point, and the crystal's own cell on a k-mesh. Having only one k-point shifts that level, usually downwards through the exact exchange, and counting the step from it cancels that error.", "As the Fermi level rises through the gap, the defect's charge goes from +1 to −1. (+1/−1) lies 0.55 eV above the valence-band top and 1.22 eV below the conduction-band bottom. It takes more than one electron at once (negative U), and there the charge 0 lies 0.54 eV higher by a hydrogen-like estimate.", "Counting from the valence-band top, the study from r²SCAN+rVV10's energies, in the same gap, has (+1/0) at 0.41 eV; (0/−1) at 0.47 eV. That study's energy at a charge of 0 isn't plain r²SCAN's, whose self-interaction tends to spread a carrier. The trapped hole's energy is taken from its orbital, as calculated in the same structure without that carrier.", "At a charge of +1, it has 2 Br at 1.72 Å, and 2 Br atoms have moved 0.8 Å towards it. At a charge of −1, it has 1 Ge at 1.64 Å, and one Br atom has moved 1.1 Å away from it.", "With self-interaction taken out, the study in r²SCAN traps a hole 0.47 eV from the valence-band top, at a charge of 0. Methods can differ by half an eV or more on such a carrier, even on one structure.", "A charge of 0 came out stable in r²SCAN, and here its energy is only an estimate, so the level that skips it may be false."]}, "run_times": {"this_property": ["Our DFT code, r²SCAN single point, 2 runs (12 atoms): 13 s (24 k-points) and 27 s (96 k-points) on 4 vCPUs (Intel Xeon).", "Our DFT code, r²SCAN single point with band energies (12 atoms, 24 k-points, bands at 78 k-points): 15 s on 16 vCPUs (Intel Xeon).", "Our DFT code, r²SCAN single point with band energies, 3 runs (12 atoms): from 19 s (48 k-points, bands at 4 k-points) to 24 s (24 k-points, bands at 30 k-points) on 4 vCPUs (Intel Xeon), summing to 66 s.", "Our DFT code, HSE06 single point (12 atoms, 48 k-points): 2.2 min on 32 vCPUs (Intel Xeon).", "Our DFT code, r²SCAN DFPT Γ-point phonons, permittivity and Born charges with their ground state (12 atoms, 72 k-points, 432-point k-mesh for the density and further k-points of its own for the field's response): 6.2 min on 16 vCPUs (Intel Xeon).", "Our DFT code, r²SCAN DFPT Γ-point phonons with their ground state (12 atoms, 243 k-points): 2.9 min on 16 vCPUs (Intel Xeon).", "pydefect, finite-size charge corrections, 19 runs: 2 to 5 s each on 4 vCPUs (AMD EPYC), summing to 48 s.", "Our DFT code, HSE06 single point of the perfect supercell for the step to the valence-band top (48 atoms, 1 k-point): 23 s on 16 vCPUs (Intel Xeon).", "Our DFT code, HSE06 single point with band edges for the step to the valence-band top (12 atoms, 50 k-points): 31 s on 16 vCPUs (Intel Xeon).", "Its runs, timed or not, include those on the perfect crystal, and the semilocal search for the defect's structures."]}}